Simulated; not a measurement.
{"subject": "A step of wet etching: the Si–O bond of Si(CH=CH₂)(CH₃)₂–OSiH₃, attacked in water by H₃O⁺ (hydrolysis), with 3 further water molecules", "context": "The cluster is a free molecule that stands for one site of a silylated oxide or low-k film, with no lattice to hold it. The etchant is met in acid baths. Clusters and etchants are crossed systematically, so this needn't be a workable etch, and one step's rate isn't a film's etch rate.", "cluster_smiles": "C=C[Si:1](C)(C)[O:2][SiH3]", "etchant_smiles": "[OH3+:3]", "numbered_atoms": "1 is the centre, 2 leaves it, and 3 or an atom like it attacks. Protons on N, O, S and halogens are free to move, so the names are of the starting forms.", "total_charge": 1, "method": {"search": "A learned potential (OrbMol-v2), with a correction for the solvent that we fitted to DFT, searched at random for the complexes, intermediates and saddles, with protons passing directly or by way of the other molecules. It kept only paths on which the named etchant breaks the named bond, though a water may bind the centre too, and which leave the cluster's other bonds whole. So an attack by another of the molecules, on another bond or on a capping group may be faster. Most of that search ran on a quicker network that we taught to copy the potential, which then refined the lowest. All structures are closed shells, so no path by way of radicals, or of the solid's own electrons and holes, was searched.", "structures_and_vibrations": "B3LYP-D4 in PySCF, in a C-PCM continuum of water with SMD's radii (but at least 2 Å for metals), then converged the lowest candidates, followed each saddle downhill to both its ends by relaxations in short steps, and gave the vibrations, by differences of its forces. Its basis is def2-SVP on H to F, and def2-TZVP on heavier atoms without the main groups' f functions, with diffuse functions on N, chalcogens and halogens. Every structure, vibration and energy here is from DFT or beyond. ", "energies": "Final energies are single points by PySCF, in the def2-TZVPD basis with density fitting, in SMD's continuum of water at 25 °C, with SMD18's radii for Br and I and at least 2 Å for each metal. Elements past Kr have def2's scalar-relativistic core potentials, and there is no other relativity, no spin–orbit coupling and no counterpoise correction. The second continuum is C-PCM, with 1.2 times the van der Waals radii (1.32 Å for H, and at least 2.4 Å for metals) and no surface tensions. The values in a vacuum are on the same structures. There most ions with two or more negative charges don't bind their last electrons, which only the basis holds in. CCSD(T) is a composite estimate of its basis limit in a vacuum, with ωB97M-V's solvation energy added: Hartree–Fock in quadruple zeta, MP2's correlation extrapolated from triple and quadruple zeta (both by PySCF), and Psi4's DLPNO-CCSD(T) less its local MP2 in triple zeta, with its normal cut-offs, but for a tight one on pairs and looser ones on triples. The bases are jun-cc-pV(n+d)Z for H, B to F and Al to Cl, cc-pwCVnZ for the d block, and aug-cc-pwCVnZ less its highest diffuse shell for the heavier p block, with core potentials from Cu on. The d block's outer cores and the heavier p block's d shells are correlated, and other cores are frozen. On 14 small reactions of ours, the local approximation was 0.014 eV (0.6% of their mean size) from canonical CCSD(T) on average, and at most 0.04 eV (3%), and bound every complex a little too weakly.", "charges_and_bond_orders": "Charges, Wiberg's bond orders (both in intrinsic atomic orbitals) and frontier levels are ωB97M-V's in SMD. Atoms are numbered by their lines in that point's own structure, and angles are in degrees.", "free_energies": "A free energy adds to each method's energy the zero-point and thermal terms of a rigid rotor and harmonic oscillator, with Grimme's free-rotor entropy for soft modes, at 1 mol/L. Each state is the lowest arrangement that was found for it, with no symmetry number or entropy of conformers, so values are for one bond. Changes of conformer and of hydrogen bonds, the moves of protons away from an intermediate's centre or within the reactants' and products' complexes, and a metal's uptake of water are all taken to be fast.", "barriers_and_rates": "The barrier is the largest rise in free energy along the path, from the separate reactants, their complex, or any intermediate that is reached before that rise's top. B3LYP-D4, with estimated thermal terms, judges which minima off the path are so reached. But where such a minimum seemed deep enough to raise the barrier, and its way in lay within about 30 kJ/mol of that top, ωB97M-V at 25 °C settles it for all methods. Every method's barrier is along the path that is lowest by ωB97M-V, which needn't be its own lowest. Rates are Eyring's, with no tunnelling or recrossing. The continuum is that of pure water at 25 °C at every temperature, which is a rough stand-in for a hot or concentrated bath, and its own entropy is counted in the energy. Bringing molecules together costs a gas's entropy here, so a barrier from the separate reactants probably grows too fast with temperature, by roughly 15 kJ/mol in 100 K, and these rates give no reliable activation energy."}, "known_errors": "These calculations missed their check against measurements, in every method. On 31 measured rates of molecules in water, ωB97M-V's barriers are 13 kJ/mol (17%) off on average, which is over a hundredfold in rate. It orders 49 of 53 clearly different pairs of molecules' rates rightly, but its differences are about as far off as the measured ones are large. Against 19 etch rates of Si, Ge and their compounds, each taken as one site's barrier, it's 27 kJ/mol (30%) off, and orders only 16 of 21 clear pairs rightly, so it doesn't predict selectivities. Its 22 activation energies are 30 kJ/mol (51%) too low on average. No molecule tested an oxidation, fluoride's attack on Si, or any bond of Si or Ge but Si–O, and nothing tested HfO₂, ZrO₂, a low-k film or any III–V compound but AlN. For Si–O bonds, ωB97M-V's barriers are 13 kJ/mol (19%) too high on average for four methylsiloxanes with H₃O⁺ and OH⁻, but 30 (30%) too low against six etch rates of silica. H₃O⁺ has to stay beside the bond, and one of its own few waters attacks, so its barrier is probably higher than in a bath. Water's own path also runs in such a bath, so a barrier above water's doesn't mean that this etchant slows the step. In our own tests, three new searches in place of the one, with an earlier and less thorough way of following them up, moved 102 barriers by 4 kJ/mol (6%) on average, 13 of them by over 10, and by at most 26. Converging and vibrating the structures again in a triple-zeta basis on every atom moved 21 smaller cases' barriers by 1.2 kJ/mol (1.4%) on average, and by at most 4. The forces leave out the grid's response. Adding it, on a finer grid, moved 34 structures' free energies by 0.3 kJ/mol on average (0.4% of a typical barrier), and by at most 3.", "separate_reactants": {"about": "The zero of every level is the cluster alone at 1 mol/L, and the etchant together with its waters at 1 mol/L, each in the continuum.", "cluster": {"centre": "Si3", "centre's_charge": 1.57, "centre's_neighbours": [{"atoms": "Si3–O6", "group": "O(Si), which leaves", "length_ang": 1.665, "bond_order": 0.71, "charge": -1.01, "hydrogen_bonds_accepted": 0}, {"atoms": "Si3–C2", "group": "CH(C)", "length_ang": 1.863, "bond_order": 0.8, "charge": -0.58, "angle_from_the_leaving_atom": 108}, {"atoms": "Si3–C4", "group": "CH₃", "length_ang": 1.864, "bond_order": 0.83, "charge": -0.91, "angle_from_the_leaving_atom": 109}, {"atoms": "Si3–C5", "group": "CH₃", "length_ang": 1.861, "bond_order": 0.84, "charge": -0.91, "angle_from_the_leaving_atom": 108}], "highest_filled_eV": -9.855, "lowest_empty_eV": 1.034, "imaginary_modes_counted_as_real_per_cm": ["19i"]}, "etchant_with_its_waters": {"molecules": "H₃O⁺ + 3 H₂O", "highest_filled_eV": -12.24, "imaginary_modes_counted_as_real_per_cm": ["30i"]}}, "mechanism": "direct: no adduct of the new group was found to lie on the path", "lowest_path_found": [{"point": "the reactants' complex", "molecules": "Si₂C₄H₁₂O + H₃O⁺ + 3 H₂O", "free_energy_at_25_C_kJ_per_mol": {"ωB97M-V": 33.2, "PBE0-D3(BJ)": 27.8, "r²SCAN-D4": 30.5, "LC-ωPBE-D3(BJ)": 31.6, "ωB97M-V in C-PCM": 41.0}, "energy_without_thermal_terms_by_ωB97M-V_kJ_per_mol": -33.8, "centre": "Si3", "centre's_charge": 1.55, "centre's_neighbours": [{"atoms": "Si3–O6", "group": "O(Si), which leaves", "length_ang": 1.686, "bond_order": 0.68, "charge": -0.99, "hydrogen_bonds_accepted": 1}, {"atoms": "Si3–C2", "group": "CH(C)", "length_ang": 1.866, "bond_order": 0.81, "charge": -0.58, "angle_from_the_leaving_atom": 107}, {"atoms": "Si3–C4", "group": "CH₃", "length_ang": 1.855, "bond_order": 0.86, "charge": -0.9, "angle_from_the_leaving_atom": 107}, {"atoms": "Si3–C5", "group": "CH₃", "length_ang": 1.86, "bond_order": 0.84, "charge": -0.91, "angle_from_the_leaving_atom": 108}]}, {"point": "saddle 1", "what": "Between the two ends of its descents, Si3–O10 forms, Si3–O6 breaks and H26 moves from O11 to O6.", "unstable_mode_per_cm": "60i", "that_mode_mostly_changes": ["Si3–O10"], "free_energy_at_25_C_kJ_per_mol": {"ωB97M-V": 91.3, "PBE0-D3(BJ)": 95.0, "r²SCAN-D4": 97.7, "LC-ωPBE-D3(BJ)": 92.2, "ωB97M-V in C-PCM": 99.8}, "energy_without_thermal_terms_by_ωB97M-V_kJ_per_mol": 40.5, "centre": "Si3", "centre's_charge": 1.52, "centre's_neighbours": [{"atoms": "Si3–O6", "group": "OH(Si), which leaves", "length_ang": 1.805, "bond_order": 0.51, "charge": -0.84, "hydrogen_bonds_accepted": 0}, {"atoms": "Si3–C2", "group": "CH(C)", "length_ang": 1.856, "bond_order": 0.85, "charge": -0.56, "angle_from_the_leaving_atom": 100}, {"atoms": "Si3–C4", "group": "CH₃", "length_ang": 1.851, "bond_order": 0.88, "charge": -0.89, "angle_from_the_leaving_atom": 100}, {"atoms": "Si3–C5", "group": "CH₃", "length_ang": 1.851, "bond_order": 0.88, "charge": -0.89, "angle_from_the_leaving_atom": 100}, {"atoms": "Si3–O10", "group": "OH₂", "length_ang": 2.894, "bond_order": 0.07, "charge": -0.82, "hydrogen_bonds_accepted": 0, "angle_from_the_leaving_atom": 177}], "other_changing_bonds": [{"atoms": "O6–H26", "length_ang": 1.096, "bond_order": 0.53}, {"atoms": "O11–H26", "length_ang": 1.359, "bond_order": 0.29}]}, {"point": "the products' complex", "molecules": "SiC₄H₁₀O + SiH₄O + H₃O⁺ + 2 H₂O", "free_energy_at_25_C_kJ_per_mol": {"ωB97M-V": 45.7, "PBE0-D3(BJ)": 39.2, "r²SCAN-D4": 41.6, "LC-ωPBE-D3(BJ)": 44.9, "ωB97M-V in C-PCM": 52.1}, "energy_without_thermal_terms_by_ωB97M-V_kJ_per_mol": -17.7, "centre": "Si3", "centre's_charge": 1.56, "centre's_neighbours": [{"atoms": "Si3–O6", "group": "OH(Si), which leaves", "length_ang": 3.731, "bond_order": 0, "charge": -0.87, "hydrogen_bonds_accepted": 1}, {"atoms": "Si3–C2", "group": "CH(C)", "length_ang": 1.858, "bond_order": 0.83, "charge": -0.57}, {"atoms": "Si3–C4", "group": "CH₃", "length_ang": 1.857, "bond_order": 0.85, "charge": -0.91}, {"atoms": "Si3–C5", "group": "CH₃", "length_ang": 1.859, "bond_order": 0.85, "charge": -0.91}, {"atoms": "Si3–O9", "group": "OH", "length_ang": 1.708, "bond_order": 0.67, "charge": -0.83, "hydrogen_bonds_accepted": 2}]}], "barrier": {"at_25_C_kJ_per_mol": {"ωB97M-V": 91.3, "PBE0-D3(BJ)": 95.0, "r²SCAN-D4": 97.7, "LC-ωPBE-D3(BJ)": 92.2, "ωB97M-V in C-PCM": 99.8}, "range_over_the_methods_kJ_per_mol": 8.5, "that_range_as_percent_of_ωB97M-V's_barrier": 9, "by_ωB97M-V_it_runs": "from the separate reactants to saddle 1", "its_parts_by_ωB97M-V_kJ_per_mol": {"energy_in_a_vacuum": 30.0, "the_continuum": 10.6, "zero_point_energy": 0.8, "thermal_enthalpy": 2.8, "minus_T_times_entropy": 47.2}, "the_same_rise_by_the_structures'_B3LYP-D4_kJ_per_mol": 97.8}, "rates": [{"celsius": 25, "barrier_by_ωB97M-V_kJ_per_mol": 91.3, "log10_of_the_rate_per_second_with_1_mol_per_L_of_etchant": {"ωB97M-V": -3.2, "PBE0-D3(BJ)": -3.9, "r²SCAN-D4": -4.3, "LC-ωPBE-D3(BJ)": -3.4, "ωB97M-V in C-PCM": -4.7}, "log10_of_the_dilute_rate_constant_from_the_separate_reactants_by_ωB97M-V_L_per_mol_s": -3.2}, {"celsius": 80, "barrier_by_ωB97M-V_kJ_per_mol": 99.9, "log10_of_the_rate_per_second_with_1_mol_per_L_of_etchant": {"ωB97M-V": -1.9, "PBE0-D3(BJ)": -2.5, "r²SCAN-D4": -2.9, "LC-ωPBE-D3(BJ)": -2.1, "ωB97M-V in C-PCM": -3.2}}, {"celsius": 160, "barrier_by_ωB97M-V_kJ_per_mol": 112.2, "log10_of_the_rate_per_second_with_1_mol_per_L_of_etchant": {"ωB97M-V": -0.6, "PBE0-D3(BJ)": -1.0, "r²SCAN-D4": -1.4, "LC-ωPBE-D3(BJ)": -0.7, "ωB97M-V in C-PCM": -1.6}}], "net_reaction": {"about": "That bond's reaction with the neutral reagent, between separate molecules in the continuum with no explicit water, each at 1 mol/L but for water, which is pure. Against eight measured equilibria, ωB97M-V's net reactions are 28 kJ/mol (109%) too favourable for the four in which HF replaces a borate's OH, and 6 (47%) off on average for the rest.", "smiles": "C=C[Si](C)(C)O[SiH3] + O >> C=C[Si](C)(C)O + O[SiH3]", "free_energy_at_25_C_kJ_per_mol": {"ωB97M-V": 8.2, "PBE0-D3(BJ)": 9.3, "r²SCAN-D4": 7.7, "LC-ωPBE-D3(BJ)": 11.2, "CCSD(T)": 10.1, "ωB97M-V in C-PCM": 8.5}, "energy_without_thermal_terms_by_ωB97M-V_kJ_per_mol": 22.0}, "other_saddles_or_held_points": {"about": "These are the structures' own B3LYP-D4 energies, with no thermal terms, above the reactants' complex. None is on the paths above.", "list": [{"between": ["the products' complex", "an adduct"], "is_a_saddle": true, "energy_kJ_per_mol": 71.0, "changing_bonds_ang": ["Si–O 2.37", "O–H 1.53", "O–H 1.03"]}, {"between": ["the reactants' complex", "an adduct"], "is_a_saddle": true, "energy_kJ_per_mol": 71.7, "changing_bonds_ang": ["Si–O 2.43", "O–H 1.09", "O–H 1.38"]}]}, "starts_in_the_search": 8678, "series": ["Si(CH₃)₂R–OSiH₃, in which what changes is the group R on the centre", "Si(CH=CH₂)(CH₃)₂–OSiH₃ with each etchant"], "structures_ang": {"the separate cluster": ["C 1.241 -2.207 -0.353", "C 0.340 -1.697 0.502", "Si -0.519 -0.058 0.290", "C -0.169 1.046 1.750", "C -2.348 -0.296 0.045", "O 0.083 0.654 -1.090", "Si 1.341 1.527 -1.674", "H 1.537 -1.676 -1.266", "H 1.724 -3.177 -0.188", "H 0.091 -2.290 1.395", "H -0.682 2.016 1.641", "H -0.524 0.575 2.683", "H 0.912 1.236 1.856", "H -2.858 0.675 -0.070", "H -2.552 -0.905 -0.850", "H -2.788 -0.811 0.916", "H 1.604 1.104 -3.071", "H 1.006 2.973 -1.659", "H 2.562 1.310 -0.857"], "the reactants' complex": ["C 0.085 1.810 1.899", "C -0.977 1.399 1.184", "Si -1.325 -0.377 0.730", "C -0.048 -1.525 1.433", "C -3.061 -0.829 1.223", "O -1.218 -0.497 -0.949", "Si -2.005 0.161 -2.248", "O 3.578 -0.096 1.099", "O 1.059 -1.902 -1.737", "O 1.061 2.098 -1.325", "O 2.629 0.065 -1.303", "H 0.240 2.863 2.165", "H 0.847 1.108 2.257", "H -1.703 2.163 0.868", "H 0.967 -1.240 1.118", "H -0.236 -2.558 1.099", "H -0.085 -1.510 2.534", "H -3.307 -1.853 0.899", "H -3.793 -0.139 0.772", "H -3.176 -0.777 2.319", "H -3.265 -0.578 -2.503", "H -2.320 1.586 -1.990", "H -1.109 0.039 -3.421", "H 2.863 0.018 1.747", "H 2.998 -0.029 -0.356", "H 3.958 -0.967 1.298", "H 0.192 -1.508 -1.489", "H 0.986 -2.121 -2.679", "H 0.591 2.096 -0.469", "H 1.520 2.953 -1.361", "H 2.027 -0.750 -1.498", "H 2.029 0.896 -1.318"], "saddle 1": ["C 0.949 -1.173 -1.868", "C 0.214 -1.133 -0.744", "Si 0.092 0.373 0.334", "C -0.895 0.187 1.889", "C 0.056 2.009 -0.532", "O 1.765 0.406 1.010", "Si 2.956 -0.821 1.045", "O -1.887 0.026 -3.531", "O -3.075 -2.428 0.200", "O -2.561 0.154 -0.802", "O 2.357 2.449 2.238", "H 1.026 -2.079 -2.480", "H 1.508 -0.301 -2.227", "H -0.324 -2.040 -0.439", "H -0.612 0.977 2.603", "H -0.677 -0.787 2.357", "H -1.975 0.254 1.704", "H 0.800 2.022 -1.345", "H -0.935 2.211 -0.960", "H 0.306 2.817 0.174", "H 3.887 -0.383 2.104", "H 3.624 -0.889 -0.267", "H 2.285 -2.089 1.386", "H -1.079 -0.511 -3.511", "H -2.494 -0.472 -4.101", "H 2.014 1.323 1.558", "H -3.822 -2.460 0.817", "H -2.303 -2.653 0.742", "H -2.381 0.067 -1.762", "H -2.780 -0.751 -0.495", "H 1.949 2.459 3.121", "H 2.013 3.236 1.781"], "the products' complex": ["C 1.249 1.901 0.596", "C 1.273 0.560 0.543", "Si 0.326 -0.546 1.697", "C -0.763 0.410 2.859", "C 1.442 -1.741 2.582", "O -1.922 0.012 -1.228", "Si -2.788 1.383 -0.851", "O 1.655 1.311 -3.075", "O -0.661 -1.449 0.637", "O -0.114 -0.557 -2.986", "O 0.699 -2.503 -1.556", "H 0.630 2.443 1.321", "H 1.847 2.524 -0.081", "H 1.917 0.087 -0.212", "H -1.386 -0.281 3.452", "H -1.432 1.095 2.314", "H -0.157 1.006 3.561", "H 2.108 -1.205 3.279", "H 0.853 -2.469 3.164", "H 2.068 -2.297 1.866", "H -1.918 2.402 -0.218", "H -3.316 1.892 -2.136", "H -3.897 1.045 0.073", "H -1.530 -0.542 -0.499", "H 1.560 1.912 -2.317", "H 1.650 -2.503 -1.363", "H -1.230 -2.130 1.033", "H 0.260 -2.235 -0.715", "H 0.580 0.194 -3.026", "H -0.869 -0.243 -2.383", "H 0.299 -1.353 -2.473", "H 1.571 1.878 -3.858"]}, "run_times": ["search by a learned potential (OrbMol-v2) plus a model of solvation (32 atoms): 829 s on 32 vCPUs (Intel Xeon).", "convergence of saddles, with the descents to their ends, by B3LYP-D4 in C-PCM water, in PySCF, 4 runs (32 atoms): 595 to 1,037 s each on 8 vCPUs (AMD EPYC).", "relaxation of the lowest candidates by B3LYP-D4 in C-PCM water, in PySCF, 3 runs (32 atoms): 146 to 625 s each on 8 vCPUs (AMD EPYC).", "vibrations by B3LYP-D4 in C-PCM water, in PySCF, 4 runs (32 atoms): 482 to 948 s each on 32 vCPUs (AMD EPYC, Intel Xeon).", "def2-TZVPD single points in PySCF, in four functionals in SMD water, and in ωB97M-V also in C-PCM and a vacuum, 11 runs (3 to 32 atoms): 18 to 1,498 s each on 4 vCPUs (AMD EPYC).", "search by a learned potential (OrbMol-v2) plus a model of solvation, 3 runs (13 to 19 atoms): 33 to 310 s each on 16 vCPUs (AMD EPYC, Intel Xeon).", "relaxation of the lowest candidates by B3LYP-D4 in C-PCM water, in PySCF, 5 runs (3 to 19 atoms): 17 to 236 s each on 4 vCPUs (AMD EPYC, Intel Xeon).", "vibrations by B3LYP-D4 in C-PCM water, in PySCF (19 atoms): 203 s on 16 vCPUs (Intel Xeon).", "vibrations by B3LYP-D4 in C-PCM water, in PySCF, 4 runs (3 to 16 atoms): 7 to 415 s each on 4 vCPUs (AMD EPYC, Intel Xeon).", "search by a learned potential (OrbMol-v2) plus a model of solvation, 2 runs (3 to 6 atoms): 10 to 18 s each on 4 vCPUs (AMD EPYC)."]}